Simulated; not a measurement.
{"formula": "Zn2TeSe", "space_group": "P-4m2", "property": "vacancy", "of": {"defect": "Se vacancy", "charge": 0}, "method": {"name": "r²SCAN+rVV10 supercell, relaxed in a fixed cell", "program": "dft", "known_error": "In 25 pure metals the vacancy's energy was 0.3 eV from the measured one on average and up to 1.1 eV off, and five vacancies other than O's in compounds with a gap were 0.2 to 1.1 eV too low; no alloy or metallic compound was checked, and of magnetic compounds only two oxides, whose O vacancies were 0.3 and 0.9 eV too high."}, "notes": ["It is in a supercell of 64 atoms that repeats every 11.7 Å.", "In the compound the chemical potential of Se is at most its element's, and wherever it is lower, the vacancy costs less by as much.", "Only the neutral defect was calculated, though in a crystal with a gap a charged one may cost less.", "The values leave out spin–orbit coupling.", "The remaining notes are on the crystal's structure and ground state.", "The gap in r²SCAN+rVV10 is typically 20 to 30% too narrow, by our tests.", "With spin–orbit coupling a gap in r²SCAN+rVV10 is usually too narrow, so it needn't be nearer the real one than the gap without."], "caution": "The crystal's structure or ground state is in some doubt; see the notes after the results.", "structure": {"cell": {"a": 4.152, "c": 5.847}, "sites": [["Zn", "2g", 0, 0.5, 0.2686], ["Te", "1a", 0, 0, 0], ["Se", "1c", 0.5, 0.5, 0.5]], "relaxed_in": "r²SCAN+rVV10", "starting_structure": "an ordered model of a disordered alloy, made by putting other elements into a structure from the Materials Project or the Crystallography Open Database and relaxing it with the learned potential PET-OMat"}, "values": {"formation_energy_with_its_atom_put_in_its_element_eV": 3.79, "the_same_with_no_atom_moved_eV": 4.59, "element_as": "trigonal Se (space group P3_121)", "change_of_net_moment_muB": 0.0}, "ground_state": {"method": "r²SCAN+rVV10", "program": "dft", "energy_above_hull_meV_per_atom": 25, "magnetic_order": "none"}, "notes_on_the_results": {"notes": ["Relaxing moves the nearest atoms: 4 Zn by between 0.65 Å inwards and 0.63 Å outwards. The only distance that shortens by 0.4 Å or more, to under 3.6 Å, is Zn–Zn, from 3.99 to 2.50 Å.", "The crystal's gap in r²SCAN+rVV10 is 1.47 eV, and the vacancy leaves no level deep in it, and no free electrons or holes. Its filled levels lie in the valence band or near it, so any electrons that it frees lie that low, which doesn't rule out a deep donor.", "A learned potential (PET-OMat) gave DFT its first guess. It also pushed the atoms around this vacancy to look for other minima, and the lowest that it reached in that way led DFT to the form that counts. Such a search can miss a still lower one. Also relaxed: the same site from its first guess, 0.44 eV higher (its largest move is Zn's 0.39 Å and its shortest new contact is Zn–Zn at 3.34 Å).", "The remaining notes are on the crystal's structure and ground state.", "Another structure of this formula, one from Alexandria in space group I-42d, lies 11 meV per atom below the crystal."]}, "run_times": {"this_property": ["The learned potential PET-OMat, relaxations of a supercell with a vacancy (63 atoms, 1 defect position): 41 s on 16 vCPUs (AMD EPYC).", "r²SCAN+rVV10 relaxation in a fixed cell, 4 runs (9 k-points): from 50 s (63 atoms, 5 steps) to 72 s (64 atoms, 5 steps) on 16 vCPUs (AMD EPYC), summing to 3.9 min.", "r²SCAN+rVV10 single point, 8 runs (63 atoms): from 46 s to 88 s (both of those: 9 k-points, spin-polarised) on 16 vCPUs (AMD EPYC), summing to 7.8 min.", "r²SCAN+rVV10 single point, 2 runs (4 atoms): 4 s (144 k-points) and 8 s (256 k-points) on 4 vCPUs.", "Together these used 3.3 vCPU-hours.", "Its runs, timed or not, include those on the perfect crystal, but not any shared ones behind its element's energy."]}}